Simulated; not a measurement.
{"material": "amorphous Ga₀.₆Sc₀.₄O₁.₅ on GaN", "family": "amorphous insulators on GaN and silicon carbide", "design": {"channel": "GaN", "host": "Ga", "guest": "Sc", "share": 0.4, "nitrogen": 0}, "what": "one cell of amorphous Ga₀.₆Sc₀.₄O₁.₅", "formula": "Ga29Sc19O72", "method": "Quenched from the melt with the learned potential PET-MAD, which also gave the vibrations, and relaxed with its cell in r²SCAN (our DFT code). The gap with vibrations is from one snapshot, so its difference from the gap at rest is noisy. A gap is at Γ. It passes over one filled level for every 20 anions, and up to as many empty ones that are spread over fewer than ten atoms. The optical permittivity is from r²SCAN in VASP.", "check_against_measurements": {"summary": "Barriers for holes were compared with 18 photoemission values from three groups, mostly of simple oxides on GaN. A change of insulator within one group's values was 0.63 eV off, against 1.03 eV for predicting no change, but among the metal oxides alone it was hardly better than predicting no change. Barriers for electrons failed the same check (1.6 eV off, no better than no change), and oxynitrides, the interface's own dipole and the other properties are unchecked.", "properties": {"barrier for holes": {"bar": "missed, with an error in a change of 0.63 eV, where 0.5 was allowed and predicting no change gives 1.03", "least_change_taken_as_resolved": "0.65 eV"}}, "failed": {"barrier for electrons": "an error in a change of 1.63 eV, against a bar of 0.50 and 1.60 for predicting no change"}}, "known_limit": "Against 12 measured cases on GaN and SiC, ten of this method's conduction edges were within about 0.8 eV, as often high as low. MgO's was about 3 eV too low, and that of an oxide of Al and Ti 1.5 eV too high. So a change in the barrier for electrons between insulators was no better than predicting none.", "caveats": ["By our own rule, a cell is partly crystallised if its cations' strongest Bragg peak is over half a perfect crystal's. Glassy ones have 0.15 to 0.4 of it, and some lie between.", "The hybrid's gaps of these glasses can miss those of real films by about 2 eV either way. Silica's is 9.9 eV against a measured 8.9 (Afanas'ev and Stesmans, 2000), and MgO's barriers on GaN are 2.3 eV for holes and 0.1 for electrons, against a measured 1.2 and 2.8 (Supardan and colleagues, 2019)."], "quench_ps": 14.7, "partly_crystallised": false, "density_g_cm3": 4.478, "optical_permittivity_zz": 3.671, "gap_ev": {"r2scan": 3.674, "hse06": 4.765, "dielectric_dependent_pbe0": 5.723, "dielectric_dependent_pbe0_with_vibrations": 5.411}, "cations": {"Ga": {"anions_around": 4.448, "median_bond_angstrom": 1.884}, "Sc": {"anions_around": 6.0, "median_bond_angstrom": 2.129}}, "largest_force_left_ev_angstrom": 0.014, "structure_from_learned_potential": {"lattice_angstrom": [[11.441, 0.0, 0.0], [0.0, 11.441, 0.0], [0.0, 0.0, 11.441]], "sites_fractional": [["Ga", 0.7819, 0.4781, 0.7052], ["O", 0.0544, 0.8885, 0.2823], ["Ga", 0.1368, 0.6022, 0.5273], ["O", 0.1964, 0.2582, 0.7722], ["O", 0.8595, 0.5885, 0.788], ["O", 0.1574, 0.5601, 0.973], ["O", 0.6402, 0.0141, 0.5623], ["Ga", 0.4557, 0.7489, 0.794], ["O", 0.4385, 0.0635, 0.3662], ["Ga", 0.5441, 0.6478, 0.5604], ["O", 0.3978, 0.3798, 0.6389], ["Sc", 0.2125, 0.4063, 0.6727], ["O", 0.4374, 0.6287, 0.6807], ["O", 0.6304, 0.903, 0.3165], ["Sc", 0.6645, 0.3706, 0.5012], ["O", 0.7312, 0.1449, 0.8099], ["O", 0.9771, 0.1685, 0.8849], ["O", 0.0466, 0.896, 0.5467], ["O", 0.3576, 0.886, 0.7422], ["O", 0.599, 0.3498, 0.3461], ["O", 0.8224, 0.4684, 0.5423], ["O", 0.4276, 0.609, 0.0685], ["O", 0.9706, 0.6905, 0.0058], ["O", 0.161, 0.0355, 0.712], ["O", 0.4974, 0.0091, 0.1033], ["Ga", 0.1956, 0.871, 0.2129], ["Sc", 0.8816, 0.2043, 0.2906], ["O", 0.9729, 0.5088, 0.158], ["Ga", 0.9154, 0.3159, 0.8607], ["Ga", 0.6426, 0.2963, 0.1955], ["Sc", 0.7422, 0.1413, 0.6258], ["Sc", 0.9082, 0.9609, 0.1816], ["Sc", 0.4256, 0.2696, 0.0079], ["O", 0.9881, 0.1298, 0.1671], ["O", 0.2306, 0.4728, 0.5025], ["O", 0.7971, 0.3657, 0.9546], ["Ga", 0.464, 0.2358, 0.6743], ["Sc", 0.3504, 0.6414, 0.2189], ["O", 0.3044, 0.9402, 0.5191], ["O", 0.3827, 0.4753, 0.3052], ["O", 0.5798, 0.4429, 0.1506], ["Ga", 0.8437, 0.0653, 0.8959], ["Ga", 0.9226, 0.3375, 0.5338], ["O", 0.8706, 0.3248, 0.7046], ["Sc", 0.486, 0.4865, 0.7718], ["O", 0.2429, 0.0222, 0.1809], ["O", 0.6056, 0.2222, 0.045], ["O", 0.5329, 0.6621, 0.2684], ["Ga", 0.3782, 0.4172, 0.4708], ["O", 0.2303, 0.9797, 0.9372], ["Ga", 0.9195, 0.9246, 0.6429], ["O", 0.2503, 0.1971, 0.9815], ["O", 0.1518, 0.1067, 0.4277], ["O", 0.6897, 0.1398, 0.247], ["Ga", 0.8344, 0.4505, 0.0949], ["Ga", 0.5514, 0.5041, 0.2998], ["Ga", 0.0878, 0.6279, 0.1028], ["Sc", 0.0321, 0.5927, 0.8343], ["Ga", 0.222, 0.8225, 0.9331], ["Ga", 0.1441, 0.2715, 0.4191], ["O", 0.1647, 0.3493, 0.2739], ["O", 0.785, 0.0263, 0.0414], ["Ga", 0.3167, 0.5667, 0.9601], ["Ga", 0.5744, 0.5457, 0.0181], ["Ga", 0.9681, 0.8414, 0.9129], ["O", 0.3174, 0.7985, 0.2934], ["O", 0.9225, 0.9552, 0.805], ["O", 0.5231, 0.4099, 0.9328], ["O", 0.0983, 0.7811, 0.825], ["O", 0.5937, 0.2389, 0.5837], ["O", 0.5735, 0.6305, 0.8696], ["O", 0.8927, 0.0352, 0.3548], ["O", 0.0781, 0.2965, 0.5778], ["O", 0.7401, 0.6547, 0.3824], ["O", 0.0128, 0.937, 0.0368], ["O", 0.5835, 0.8358, 0.7403], ["O", 0.6883, 0.621, 0.6265], ["O", 0.7953, 0.2445, 0.4786], ["Sc", 0.8428, 0.6481, 0.5083], ["Ga", 0.8126, 0.7158, 0.0482], ["O", 0.3081, 0.4607, 0.8321], ["Sc", 0.0509, 0.1613, 0.7055], ["Sc", 0.1989, 0.8734, 0.6538], ["Sc", 0.1253, 0.0806, 0.0546], ["O", 0.4045, 0.2327, 0.1842], ["O", 0.0331, 0.4171, 0.8775], ["Sc", 0.1897, 0.3583, 0.9298], ["Sc", 0.6499, 0.2875, 0.8813], ["O", 0.8374, 0.7905, 0.6286], ["O", 0.91, 0.0845, 0.6187], ["O", 0.1035, 0.5523, 0.68], ["O", 0.5237, 0.5076, 0.4774], ["O", 0.1992, 0.7662, 0.0885], ["O", 0.2299, 0.7283, 0.5399], ["O", 0.4626, 0.2052, 0.8355], ["O", 0.3322, 0.7151, 0.8906], ["O", 0.7358, 0.5773, 0.0619], ["Ga", 0.6426, 0.068, 0.1011], ["Ga", 0.3956, 0.0703, 0.2089], ["O", 0.9844, 0.3353, 0.3772], ["O", 0.8012, 0.3364, 0.199], ["Sc", 0.7272, 0.7329, 0.7664], ["O", 0.3117, 0.2652, 0.4465], ["Ga", 0.3191, 0.0991, 0.4756], ["O", 0.01, 0.5822, 0.4309], ["Ga", 0.0379, 0.9876, 0.4123], ["Ga", 0.6701, 0.757, 0.283], ["Sc", 0.49, 0.9346, 0.6248], ["Ga", 0.3103, 0.3598, 0.2145], ["O", 0.4906, 0.7895, 0.5067], ["O", 0.3103, 0.4051, 0.0579], ["O", 0.7948, 0.8027, 0.1789], ["O", 0.388, 0.1034, 0.6326], ["O", 0.6422, 0.4038, 0.7341], ["Ga", 0.3411, 0.8024, 0.4488], ["Sc", 0.6177, 0.0454, 0.3871], ["O", 0.1725, 0.5884, 0.2363], ["Sc", 0.2916, 0.0941, 0.8172], ["Ga", 0.0552, 0.48, 0.3002], ["O", 0.8026, 0.7994, 0.9124]]}, "structure_after_r2scan": {"lattice_angstrom": [[11.156, -0.159, -0.025], [-0.159, 11.603, -0.047], [-0.025, -0.047, 11.543]], "sites_fractional": [["Ga", 0.7778, 0.4788, 0.7017], ["O", 0.0526, 0.8923, 0.2825], ["Ga", 0.1399, 0.6021, 0.5243], ["O", 0.2076, 0.2515, 0.7684], ["O", 0.8595, 0.5834, 0.7907], ["O", 0.1476, 0.5529, 0.9766], ["O", 0.6435, 0.0146, 0.5627], ["Ga", 0.45, 0.7471, 0.79], ["O", 0.4468, 0.0712, 0.3695], ["Ga", 0.5444, 0.6468, 0.5601], ["O", 0.3924, 0.3814, 0.6422], ["Sc", 0.2007, 0.4097, 0.6792], ["O", 0.4342, 0.6268, 0.6789], ["O", 0.6295, 0.907, 0.3132], ["Sc", 0.6612, 0.3656, 0.502], ["O", 0.73, 0.1457, 0.8135], ["O", 0.9806, 0.1757, 0.8789], ["O", 0.0405, 0.8981, 0.5439], ["O", 0.356, 0.8815, 0.7396], ["O", 0.602, 0.3521, 0.3449], ["O", 0.8216, 0.467, 0.5414], ["O", 0.4251, 0.6062, 0.0689], ["O", 0.9699, 0.6912, 0.0088], ["O", 0.1595, 0.0291, 0.7148], ["O", 0.4938, 0.0154, 0.1029], ["Ga", 0.1964, 0.8705, 0.2134], ["Sc", 0.8829, 0.2047, 0.2827], ["O", 0.972, 0.5096, 0.1613], ["Ga", 0.9194, 0.3194, 0.8474], ["Ga", 0.639, 0.2973, 0.1956], ["Sc", 0.7416, 0.1464, 0.631], ["Sc", 0.9062, 0.9602, 0.1807], ["Sc", 0.4268, 0.2702, 0.0101], ["O", 0.991, 0.1293, 0.1655], ["O", 0.2258, 0.4697, 0.5058], ["O", 0.8076, 0.3692, 0.9485], ["Ga", 0.4565, 0.2404, 0.6775], ["Sc", 0.3537, 0.6433, 0.2204], ["O", 0.3119, 0.941, 0.5171], ["O", 0.3805, 0.4772, 0.3072], ["O", 0.5733, 0.4401, 0.1511], ["Ga", 0.8455, 0.069, 0.8963], ["Ga", 0.9191, 0.3356, 0.5327], ["O", 0.8576, 0.3198, 0.698], ["Sc", 0.4841, 0.4889, 0.7734], ["O", 0.2446, 0.0218, 0.1859], ["O", 0.609, 0.2253, 0.0428], ["O", 0.5372, 0.6587, 0.2714], ["Ga", 0.3762, 0.4177, 0.4748], ["O", 0.2372, 0.977, 0.9395], ["Ga", 0.9155, 0.9258, 0.6468], ["O", 0.2519, 0.1927, 0.9791], ["O", 0.1504, 0.1085, 0.4331], ["O", 0.6898, 0.1434, 0.2436], ["Ga", 0.8346, 0.4492, 0.0914], ["Ga", 0.5515, 0.5019, 0.3005], ["Ga", 0.0863, 0.628, 0.1052], ["Sc", 0.035, 0.5958, 0.832], ["Ga", 0.2231, 0.8226, 0.9344], ["Ga", 0.145, 0.2723, 0.4212], ["O", 0.1644, 0.3491, 0.2761], ["O", 0.7856, 0.0277, 0.0394], ["Ga", 0.3104, 0.5661, 0.9611], ["Ga", 0.5716, 0.5425, 0.0189], ["Ga", 0.9648, 0.8423, 0.914], ["O", 0.3214, 0.8009, 0.291], ["O", 0.9185, 0.9562, 0.8087], ["O", 0.5234, 0.4091, 0.9326], ["O", 0.0947, 0.7815, 0.8276], ["O", 0.5897, 0.2378, 0.5881], ["O", 0.571, 0.6288, 0.8702], ["O", 0.886, 0.0374, 0.3508], ["O", 0.0754, 0.2952, 0.5805], ["O", 0.7435, 0.6724, 0.3943], ["O", 0.0131, 0.9364, 0.0378], ["O", 0.5839, 0.8316, 0.7382], ["O", 0.6884, 0.6161, 0.6312], ["O", 0.7896, 0.2394, 0.4777], ["Sc", 0.8476, 0.6489, 0.5156], ["Ga", 0.811, 0.7135, 0.0512], ["O", 0.3056, 0.4616, 0.8349], ["Sc", 0.0566, 0.1582, 0.7037], ["Sc", 0.1978, 0.8735, 0.6475], ["Sc", 0.1319, 0.0762, 0.0576], ["O", 0.407, 0.2358, 0.186], ["O", 0.0515, 0.4121, 0.8328], ["Sc", 0.1899, 0.3481, 0.9247], ["Sc", 0.6496, 0.289, 0.8789], ["O", 0.8413, 0.7858, 0.639], ["O", 0.9089, 0.0826, 0.6206], ["O", 0.105, 0.5652, 0.6765], ["O", 0.5257, 0.5062, 0.4783], ["O", 0.1993, 0.7669, 0.0891], ["O", 0.2302, 0.7321, 0.5324], ["O", 0.4651, 0.2071, 0.837], ["O", 0.3279, 0.712, 0.8907], ["O", 0.7353, 0.5733, 0.0611], ["Ga", 0.6432, 0.0735, 0.0976], ["Ga", 0.4003, 0.0754, 0.2148], ["O", 0.9827, 0.3342, 0.3796], ["O", 0.803, 0.3352, 0.1926], ["Sc", 0.7242, 0.728, 0.7717], ["O", 0.3152, 0.2658, 0.4476], ["Ga", 0.3235, 0.1009, 0.4779], ["O", 0.0097, 0.5807, 0.4283], ["Ga", 0.0324, 0.9894, 0.4123], ["Ga", 0.6714, 0.7623, 0.2889], ["Sc", 0.4933, 0.9329, 0.6237], ["Ga", 0.3116, 0.3618, 0.2128], ["O", 0.4958, 0.7871, 0.5072], ["O", 0.3061, 0.4001, 0.0569], ["O", 0.7936, 0.8024, 0.1788], ["O", 0.3858, 0.1032, 0.6362], ["O", 0.6369, 0.4029, 0.7358], ["Ga", 0.3459, 0.8056, 0.4447], ["Sc", 0.6329, 0.0471, 0.388], ["O", 0.1753, 0.5888, 0.2368], ["Sc", 0.2955, 0.0907, 0.8177], ["Ga", 0.0567, 0.4788, 0.3013], ["O", 0.7982, 0.7954, 0.9172]]}, "run_times": ["r²SCAN and HSE06 on the channel's crystal in our DFT code (4 atoms): 11 s on 16 vCPUs (Intel Xeon).", "melt, quench and vibrations of the glass with PET-MAD, 6 runs (120 atoms): 2,672 to 3,173 s each on 4 vCPUs (AMD EPYC).", "r²SCAN relaxation of the glass in our DFT code, 6 runs (120 atoms): 121 to 399 s each on 16 vCPUs (AMD EPYC, Intel Xeon).", "levels of the glass in our DFT code, once with HSE06 and twice with dielectric-dependent PBE0, 6 runs (120 atoms): 369 to 924 s each on 16 vCPUs (AMD EPYC, Intel Xeon).", "melt and quench of the insulator on the channel with PET-MAD, 10 runs (302 atoms): 1,100 to 2,052 s each on 16 vCPUs (AMD EPYC, Intel Xeon).", "r²SCAN relaxation of the stack in our DFT code, 10 runs (392 atoms): 289 to 1,591 s each on 16 vCPUs (AMD EPYC, Intel Xeon)."]}